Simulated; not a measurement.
{"formula": "Sr2MgMoO6", "space_group": "I4/m", "property": "surface energy and band edges", "of": {"face": "(1 0 0)", "termination": "O, with O at 0.39 Å beneath it as cut"}, "method": {"name": "r²SCAN on a slab, with HSE06 for the band edges that are marked so", "program": "dft", "known_error": "In our tests on ten faces, ionisation energies were on average 0.4 eV off in HSE06 and 0.8 in r²SCAN, and up to 1.1 and 1.7 too low (MgO), and seven faces' affinities 0.3 and 0.4 eV off on average, and up to 0.9 and 1.2; the surface energy is untested."}, "notes": ["The band edges are the crystal's own, and leave out the face's states in the gap.", "The cut isn't flat, but goes round some atoms.", "The cut breaks 27.1 Sr–O (2.61 to 3.00 Å) and 9.0 Mg–O (2.06 Å) bonds per nm², for the two new faces together.", "The slab is bare and stoichiometric. A learned potential (PET-OMat) chose its cut and starting positions, from which r²SCAN relaxed it, with its middle held. A reconstruction may have been missed.", "The remaining notes are on the crystal's structure and ground state.", "A measured crystal that otherwise matches it is reported with a distortion to a lower symmetry, which the calculated one lacks.", "The gap in r²SCAN is typically 20 to 30% too narrow, by our tests."], "caution": "Some of these results are doubtful; see the notes after them.", "values": {"surface_energy_J_per_m2": 1.19, "ionisation_energy_eV": 6.43, "electron_affinity_eV": 3.86, "ionisation_energy_hse06_eV": 7.15, "electron_affinity_hse06_eV": 3.6, "gap_at_face_eV": 2.02, "filled_surface_states_above_valence_top_eV": 0.54, "tensile_surface_stress_averaged_over_directions_N_per_m": 0.4, "outer_atoms_move_out_from_slab_middle_A": {"O": -0.17}}, "structure": {"cell": {"a": 5.559, "c": 7.96}, "sites": [["Sr", "4d", 0, 0.5, 0.25], ["Mg", "2a", 0, 0, 0], ["Mo", "2b", 0, 0, 0.5], ["O", "4e", 0, 0, 0.259], ["O", "8h", 0.2239, 0.2946, 0]], "relaxed_in": "r²SCAN", "starting_structure": "a calculated one from the Materials Project", "slab": {"atoms": 60, "thickness_A": 16.7, "surface_cell": {"a": 5.56, "b": 7.96, "gamma": 90.0}}}, "ground_state": {"method": "r²SCAN", "program": "dft", "energy_above_hull_meV_per_atom": 0, "magnetic_order": "none"}, "notes_on_the_results": {"notes": ["The surface stress isn't converged with thickness: a thinner slab gives -0.1 N/m."]}, "run_times": {"this_property": ["The learned potential PET-OMat, first guess at the structure, which DFT may not use (10 atoms): 12 s on 4 vCPUs (AMD EPYC).", "The learned potential PET-OMat, screening and relaxations of candidate slabs, 3 runs (at most 128 atoms): from 90 s (1 face) to 8.8 min (12 faces) on 16 vCPUs (Intel Xeon), summing to 13 min.", "r²SCAN relaxation in a fixed cell, 6 runs (cell with vacuum): from 15 s (30 atoms, 9 k-points, 6 steps) to 66 s (100 atoms, 6 k-points, 8 steps) on 16 vCPUs (AMD EPYC), summing to 3.0 min.", "r²SCAN single point, 8 runs: from 6 s (20 atoms, 72 k-points) to 59 s (100 atoms, 12 k-points, cell with vacuum) on 16 vCPUs (AMD EPYC), summing to 3.1 min.", "r²SCAN single point, 5 runs: from 10 s (10 atoms, 108 k-points) to 30 s (40 atoms, 6 k-points, cell with vacuum) on 4 vCPUs (AMD EPYC), summing to 93 s.", "r²SCAN single point with band energies, 3 runs (cell with vacuum): from 45 s (50 atoms, 16 k-points, bands at 20 k-points) to 2.9 min (100 atoms, 12 k-points, bands at 22 k-points) on 16 vCPUs (AMD EPYC), summing to 4.5 min.", "r²SCAN single point with band energies (10 atoms, 4×4×4 k-mesh, bands at 1 k-point): 7 s on 4 vCPUs (AMD EPYC).", "HSE06 single point with band energies (10 atoms, 4×4×4 k-mesh, bands at 3 k-points): 14 s on 16 vCPUs (AMD EPYC).", "HSE06 single point, 3 runs (cell with vacuum): from 2.2 min (30 atoms, 9 k-points) to 41 min (60 atoms, 6 k-points) on 16 vCPUs (AMD EPYC), summing to 50 min.", "Together these used 20 vCPU-hours.", "These runs were for 3 cuts of its faces together."]}}